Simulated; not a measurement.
{"formula": "V4MnGa", "space_group": "P4/mmm", "property": "electric field gradients and quadrupole couplings", "method": {"name": "r²SCAN", "program": "dft", "known_error": "In our tests on 74 crystals, none a known magnet or with a U, 83 quadrupole couplings lay typically 10% from the measured ones, but small ones can be far off, and in four salts with nearly degenerate d orbitals Fe's Mössbauer splittings were mostly 1.6 to 3 times too large."}, "notes": ["The gradients are for atoms at rest. Vzz is the tensor's principal value of largest size. A coupling is the size of eQVzz/h, for the isotope's tabulated quadrupole moment Q (Stone, IAEA, INDC(NDS)-0833, 2021). A site's number counts its element's sites in the structure's order.", "The gradients are those of the magnetic state, whose order, uneven filling of the orbitals or slight distortion can give a site a gradient or an asymmetry that the structure's symmetry forbids. Where it makes a site's atoms differ, the largest is given. An NQR line leaves out the hyperfine field of that order, which would split it.", "The remaining notes are on the crystal's structure and ground state.", "r²SCAN can give a metal moments that are too large, or that the real one lacks, and can choose the wrong order.", "r²SCAN's large moments on V made several metals' volumes over 5% too large in our tests."], "caution": "Some of these results are doubtful; see the notes after them.", "values": {"sites": {"V1": {"Vzz_1e21_V_per_m2": 1.46, "asymmetry": 0.0, "isotope": "51V", "quadrupole_coupling_size_MHz": 1.84, "highest_NQR_line_MHz": 0.394}, "V2": {"Vzz_1e21_V_per_m2": 1.41, "asymmetry": 0.0, "isotope": "51V", "quadrupole_coupling_size_MHz": 1.77, "highest_NQR_line_MHz": 0.38}, "Mn": {"Vzz_1e21_V_per_m2": -3.19, "asymmetry": 0.0, "isotope": "55Mn", "quadrupole_coupling_size_MHz": 25.5, "highest_NQR_line_MHz": 7.64}, "Ga": {"Vzz_1e21_V_per_m2": -4.7, "asymmetry": 0.0, "Vzz_axis": "along c (towards a neighbouring V)", "isotope": "69Ga", "quadrupole_coupling_size_MHz": 19.4, "highest_NQR_line_MHz": 9.72}}}, "structure": {"cell": {"a": 3.1, "c": 8.646}, "sites": [["V", "2g", 0, 0, 0.3337], ["V", "2h", 0.5, 0.5, 0.1745], ["Mn", "1a", 0, 0, 0], ["Ga", "1d", 0.5, 0.5, 0.5]], "relaxed_in": "r²SCAN", "starting_structure": "a calculated one from the Open Quantum Materials Database"}, "ground_state": {"method": "r²SCAN", "program": "dft", "energy_above_hull_meV_per_atom": 94, "magnetic_order": "antiferromagnetic"}, "notes_on_the_results": {"notes": ["By Löwdin's projections, Ga's p orbital along the axis of Vzz holds 1.02 electrons, and the two across it 0.86 each on average. These counts move charge from anions to cations, so they compare only between sites with like neighbours, and to about 0.03 electron. In our tests an imbalance of under 0.2 electron followed the gradient poorly.", "At V1, V2 and Mn, a coarser mesh of k-points may change the gradient by up to a quarter, or by 0.04 × 10²¹ V/m² where it is small."]}, "run_times": {"this_property": ["r²SCAN single point with electric field gradients, 2 runs (12 atoms, spin-polarised): 16 s (484 k-points) and 28 s (1,156 k-points) on 16 vCPUs (Intel Xeon).", "r²SCAN single point (12 atoms, 512 k-points, spin-polarised): 17 s on 16 vCPUs (AMD EPYC).", "Together these used 16 vCPU-minutes."]}}